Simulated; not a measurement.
{"formula": "SrMoF7", "space_group": "P2_1", "property": "electric field gradients and quadrupole couplings", "method": {"name": "r²SCAN+U (U = 2.7 eV on Mo)", "program": "dft", "known_error": "In our tests on 74 crystals, none a known magnet or with a U, 83 quadrupole couplings lay typically 10% from the measured ones, but small ones can be far off, and in four salts with nearly degenerate d orbitals Fe's Mössbauer splittings were mostly 1.6 to 3 times too large."}, "notes": ["The gradients are for atoms at rest. Vzz is the tensor's principal value of largest size. A coupling is the size of eQVzz/h, for the isotope's tabulated quadrupole moment Q (Stone, IAEA, INDC(NDS)-0833, 2021). A site's number counts its element's sites in the structure's order.", "The gradients are those of the magnetic state, whose order, uneven filling of the orbitals or slight distortion can give a site a gradient or an asymmetry that the structure's symmetry forbids. Where it makes a site's atoms differ, the largest is given. An NQR line leaves out the hyperfine field of that order, which would split it.", "The remaining notes are on the crystal's structure and ground state.", "The gap in r²SCAN+U may be too narrow, but a U on Mo or W can also open a gap in a crystal that is really a metal.", "r²SCAN+U can choose the wrong magnetic order, or give one to a crystal that really has none.", "A U can give moments to a compound with one d electron that really has none, as it does the metal SrVO₃, and VO₂, whose ions really pair.", "With a U, an order of the d orbitals can distort a crystal far more than it really does."], "caution": "The crystal's structure or ground state is in some doubt; see the notes after the results.", "structure": {"cell": {"a": 4.887, "b": 7.178, "c": 6.654, "beta": 95}, "sites": [["Sr", "2a", 0.0334, 0, 0.3129], ["Mo", "2a", 0.4624, 0.9955, 0.7795], ["F", "2a", 0.1708, 0.9812, 0.9515], ["F", "2a", 0.1949, 0.8224, 0.6368], ["F", "2a", 0.2004, 0.1807, 0.6486], ["F", "2a", 0.302, 0.2836, 0.198], ["F", "2a", 0.309, 0.7107, 0.2279], ["F", "2a", 0.364, 0.5101, 0.9441], ["F", "2a", 0.4324, 0.4987, 0.4982]], "relaxed_in": "r²SCAN+U (U = 2.7 eV on Mo)", "starting_structure": "a guess, made by putting other elements into another crystal's structure, and relaxing or resizing it with learned potentials"}, "values": {"sites": {"Sr": {"Vzz_1e21_V_per_m2": 1.83, "asymmetry": 0.74, "isotope": "87Sr", "quadrupole_coupling_size_MHz": 13.5, "highest_NQR_line_MHz": 2.14}, "Mo": {"Vzz_1e21_V_per_m2": 18.5, "asymmetry": 0.61, "Vzz_axis": "at 48° to its shortest bond (to F)", "isotope": "95Mo", "quadrupole_coupling_size_MHz": 9.87, "highest_NQR_line_MHz": 2.78}, "F1": {"Vzz_1e21_V_per_m2": 12.7, "asymmetry": 0.55}, "F2": {"Vzz_1e21_V_per_m2": 11.4, "asymmetry": 0.69}, "F3": {"Vzz_1e21_V_per_m2": 10.5, "asymmetry": 0.45}, "F4": {"Vzz_1e21_V_per_m2": 11.0, "asymmetry": 0.76}, "F5": {"Vzz_1e21_V_per_m2": 14.1, "asymmetry": 0.17}, "F6": {"Vzz_1e21_V_per_m2": 14.0, "asymmetry": 0.23}, "F7": {"Vzz_1e21_V_per_m2": 11.5, "asymmetry": 0.58}}}, "ground_state": {"method": "r²SCAN+U", "program": "dft", "energy_above_hull_meV_per_atom": 0, "magnetic_order": "ferromagnetic", "kind_of_order_is_decided_in_this_method": false}, "notes_on_the_results": {"notes": ["By Löwdin's projections, Mo's d orbitals hold 3.54 electrons, and dxy + dx²−y² − (dxz + dyz)/2 − dz² is +0.54, with z along the axis of Vzz. These counts move charge from anions to cations, so they compare only between sites with like neighbours, and to about 0.03 electron. A positive imbalance makes Vzz more positive, but uneven p orbitals, which aren't counted, often outweigh it.", "The remaining notes are on the crystal's structure and ground state.", "The crystal's relaxation began in space group P2_1/m with 18 atoms in the primitive cell, and didn't keep that symmetry.", "The magnetic order is undecided, since the lowest states are too close to rank with confidence.", "The electrons with a U may settle in several states, and this is the lowest that a search found in this cell."]}, "run_times": {"this_property": ["r²SCAN+U single point with electric field gradients (18 atoms, 168 k-points, spin-polarised): 35 s on 16 vCPUs (AMD EPYC).", "r²SCAN+U single point (18 atoms, 168 k-points, spin-polarised): 63 s on 16 vCPUs (AMD EPYC).", "Together these used 26 vCPU-minutes."]}}